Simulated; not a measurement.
{"formula": "LaZnGa2", "space_group": "Cmcm", "property": "relaxed structure and formation energy", "method": {"name": "r²SCAN", "program": "dft", "known_error": "On alloys and other crystals with few anions or none in our tests, it missed measured formation enthalpies by 0.05 eV per atom and volumes by 1.5% on average. Its competing phases and elements may have used any of our builds. Put on one zero, their energies agreed within 0.13 meV per atom in nine of ten, but about one magnetic run in fifty ended in another state."}, "notes": ["A learned potential took the relaxation's first steps, and DFT finished it. No distortion of lower symmetry was looked for, except any that an order of spins or orbitals brings, so the crystal may be unstable against one.", "The hull is built from a list of measured and predicted phases of these elements, in the same method. Most of those were relaxed by a learned potential and then loosely by DFT, which in a few left the potential's cell as it was.", "The states at the Fermi level are averaged over about 0.1 eV.", "The formation energy is relative to double hcp La, hcp Zn and α-Ga.", "Our list of phases has no other structure of this formula, so none was compared."], "values": {"formation_energy_eV_per_atom": -0.54, "energy_above_hull_meV_per_atom": 137, "cohesive_energy_eV_per_atom": 3.31, "band_gap_eV": 0.0, "states_at_fermi_level_per_eV_per_atom": 0.38, "unenhanced_sommerfeld_coefficient_mJ_per_K2_per_mol_of_atoms": 0.89, "density_g_per_cm3": 6.82, "volume_Å3_per_atom": 20.93, "magnetic_order": "none", "dimensions_of_bonding": 3, "is_polar": false, "nearest_neighbours_Å": {"Ga–Ga": 2.54, "Zn–Ga": 2.73, "La–Ga": 3.11}, "neighbours": {"La": "10 Ga (4 at 3.11, 2 at 3.29 and 4 at 3.53 Å) and 5 Zn (2 at 3.16, 1 at 3.19 and 2 at 3.53 Å)", "Zn": "6 Ga (4 at 2.73 and 2 at 3.06 Å) and 5 La (2 at 3.16, 1 at 3.19 and 2 at 3.53 Å)", "Ga": "2 Ga at 2.54 and 2.60 Å, 3 Zn (2 at 2.73 and 1 at 3.06 Å) and 5 La (2 at 3.11, 1 at 3.29 and 2 at 3.53 Å)"}, "lowest_mixture_of_other_formulas": [{"formula": "LaZn2Ga2", "space_group": "I4/mmm", "share_of_atoms": 0.625, "formation_energy_eV_per_atom": -0.59, "structure_is_from": "Alexandria"}, {"formula": "LaGa2", "space_group": "P6/mmm", "share_of_atoms": 0.375, "formation_energy_eV_per_atom": -0.819, "structure_is_from": "the Materials Project"}], "energy_above_that_mixture_meV_per_atom": 137}, "structure": {"cell": {"a": 4.515, "b": 10.806, "c": 6.862}, "sites": [["La", "4c", 0, 0.1096, 0.25], ["Zn", "4c", 0, 0.8141, 0.25], ["Ga", "8f", 0, 0.3891, 0.0608]], "relaxed_in": "r²SCAN", "before_relaxation": {"source": "a calculated one from the Alexandria database", "space_group": "Cmcm", "cell": {"a": 4.564, "b": 10.815, "c": 6.886}, "sites": [["La", "4c", 0, 0.1083, 0.25], ["Zn", "4c", 0, 0.8118, 0.25], ["Ga", "8f", 0, 0.3869, 0.0582]]}}, "notes_on_the_results": {"notes": ["No lower state came from starting with parallel or opposed spins."]}, "run_times": {"relaxation_and_ground_state": ["The learned potential PET-MAD, first guess at the structure, which DFT may not use (8 atoms): 12 s on 4 vCPUs (AMD EPYC).", "r²SCAN single point, 7 runs (8 atoms): from 10 s (192 k-points, light settings) to 29 s (576 k-points) on 4 vCPUs (Intel Xeon), summing to 2.4 min.", "r²SCAN single point, 4 runs (16 atoms, 96 k-points, spin-polarised, light settings): 5 to 16 s each on 16 vCPUs, summing to 44 s.", "r²SCAN relaxation (8 atoms, 240 k-points, 6 steps): 6 s on 16 vCPUs (AMD EPYC).", "r²SCAN single point with band energies (8 atoms, 300 k-points, bands at 244 k-points): 13 s on 16 vCPUs (Intel Xeon).", "Together these used 27 vCPU-minutes."]}}